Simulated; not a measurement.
{"formula": "Li2FeCr(PO4)2", "space_group": "P2_1/m", "property": "altermagnetism and spin splitting", "method": {"name": "r²SCAN+U (U = 2.5 eV on Fe and 1 eV on Cr)", "program": "dft", "known_error": "Its classing of a given order agreed with a second analysis for all 137 antiferromagnets in our tests, so it is as sure as the calculated order and structure."}, "notes": ["The remaining notes are on the crystal's structure and ground state.", "In our tests on oxides, the gap in r²SCAN with a U missed measured ones by 0.5 eV on average, and was about as often too wide as too narrow.", "r²SCAN+U can choose the wrong magnetic order, or give one to a crystal that really has none."], "caution": "The crystal's structure or ground state is in some doubt; see the notes after the results.", "values": {"is_altermagnet": false, "largest_spin_moment_within_a_sphere_μB": 3.46}, "structure": {"cell": {"a": 4.71, "b": 5.876, "c": 10.687, "beta": 91.84}, "sites": [["Li", "2a", 0, 0, 0], ["Li", "2d", 0.5, 0, 0.5], ["Fe", "2e", 0.014, 0.25, 0.7204], ["Cr", "2e", 0.5161, 0.25, 0.2255], ["P", "2e", 0.5844, 0.25, 0.9005], ["P", "2e", 0.9232, 0.25, 0.4132], ["O", "2e", 0.2429, 0.25, 0.4194], ["O", "2e", 0.2602, 0.25, 0.8974], ["O", "2e", 0.7188, 0.25, 0.0329], ["O", "2e", 0.7878, 0.25, 0.5422], ["O", "4f", 0.2106, 0.5452, 0.6626], ["O", "4f", 0.2887, 0.54, 0.1688]], "relaxed_in": "r²SCAN+U (U = 2.5 eV on Fe and 1 eV on Cr)", "starting_structure": "a calculated one from the Materials Project"}, "ground_state": {"method": "r²SCAN+U", "program": "dft", "energy_above_hull_meV_per_atom": 43, "magnetic_order": "antiferromagnetic"}, "notes_on_the_results": {"notes": ["In the calculated order, spins are opposed in all of the Cr–Fe pairs at 3.71 Å and in all at 3.91 Å. The real crystal's pattern can be another.", "It isn't an altermagnet, since an inversion takes one spin's atoms to the other's, which makes the two spins' bands the same at every k-point. None of the orders that were searched is one.", "The remaining notes are on the crystal's structure and ground state.", "The lowest calculated mixture of competing phases rests on the fitted energy of Fe, with which that metal's compounds are usually off by 0.1 eV for each of its atoms, and seldom by over 0.3. Alloys and other metal-rich compounds of Fe are left out in r²SCAN+U, and one of them might lower the mixture."]}}